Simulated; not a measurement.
{"formula": "BiCdO2Cl", "space_group": "P2_1/m", "property": "relaxed structure and ground state", "method": {"name": "PBE", "program": "dft", "in_general": "The crystal is relaxed with density functional theory in a plane-wave PAW code, using PBE, a GGA functional, with spin. DFT starts from a learned potential's guess (PET-MAD or PET-OMat) where that lies near the starting structure, and from the starting structure too where the guess goes far. A few collinear magnetic orders are tried wherever a moment survives, and the relaxation keeps the starting symmetry unless such an order lowers it. All this is at 0 K, for perfectly ordered crystals, without zero-point energy, spin–orbit coupling, a Hubbard U or long-range dispersion forces.", "caveats": ["Spin–orbit coupling, which is left out, may narrow this gap. In our tests on 266 insulators with bismuth, pooled over methods from PBE and r²SCAN to hybrids and G₀W₀, it took 0.45 eV off the gap in the median, and up to 1.7."]}, "structure": {"cell": {"a": 6.43, "b": 4.259, "c": 7.641, "beta": 94.73}, "sites": [["Bi", "2e", 0.1853, 0.25, 0.3929], ["Cd", "2e", 0.1385, 0.25, 0.8834], ["O", "2e", 0.9522, 0.25, 0.5949], ["O", "2e", 1.001, 0.25, 0.146], ["Cl", "2e", 0.5009, 0.25, 0.7819]], "relaxed_in": "PBE", "starting_structure": "a measured one from the Crystallography Open Database", "before_relaxation": {"space_group": "P2_1/m", "cell": {"a": 6.059, "b": 4.14, "c": 7.588, "beta": 101.53}, "sites": [["Bi", "2e", 0.1899, 0.25, 0.4046], ["Cd", "2e", 0.1637, 0.25, 0.9092], ["O", "2e", 0.945, 0.25, 0.6], ["O", "2e", 0.987, 0.25, 0.136], ["Cl", "2e", 0.536, 0.25, 0.8182]]}}, "values": {"volume_Å3_per_atom": 20.85, "density_g_per_cm3": 6.19, "formation_energy_eV_per_atom": -1.208, "band_gap_eV": 2.82, "least_direct_gap_eV": 3.1, "magnetic_order": "none"}, "measured": ["Measured at 293 K: a = 6.059 Å, b = 4.140 Å, c = 7.588 Å and β = 101.53° (Kirik et al., Acta Crystallographica C, 2001; COD 2012362). The relaxed volume is 11.8% larger. In the measured cell, the relaxed fractional coordinates put every atom within 0.32 Å of its measured place."], "notes_on_the_results": {"notes": ["Relaxed BiCdO₂Cl: space group P2_1/m, 10 atoms in the primitive cell, 20.85 Å³ per atom, 6.19 g/cm³", "Neighbours: Bi has 4 O (1 at 2.14, 1 at 2.24 and 2 at 2.31 Å) and 2 Cl at 3.29 Å [1 more Cl at 3.46 Å]. Cd has 4 O (1 at 2.26, 2 at 2.31 and 1 at 2.42 Å) and 1 Cl at 2.52 Å [distorted CdO₄Cl square pyramid]. O1 has 3 Bi (1 at 2.24 and 2 at 2.31 Å) and 1 Cd at 2.42 Å. O2 has 1 Bi at 2.14 Å and 3 Cd (1 at 2.26 and 2 at 2.31 Å). Cl has 1 Cd at 2.52 Å and 2 Bi at 3.29 Å. The shortest Cd–Cd distance is 3.38 Å, Bi–Cd 3.55 Å and Bi–Bi 3.68 Å.", "The strongest bonds, judged by their lengths, form layers, and the shortest contact between those is Bi–Cl at 3.29 Å.", "Formation energy: −1.208 eV per atom, from rhombohedral Bi (space group R-3m), hcp Cd (space group P6_3/mmc), O₂ molecules and Cl₂ molecules.", "Magnetism: no moments survive from a start with parallel spins.", "Band gap (PBE): 2.82 eV, indirect, from the zone-boundary point k = (0.5, 0, −0.5) to the zone-boundary point k = (0, 0, 0.5). The least direct gap is 3.10 eV, at the zone-boundary point k = (0.5, 0, 0). Spin–orbit coupling, which is left out, may narrow this gap. In our tests on 266 insulators with bismuth, pooled over methods from PBE and r²SCAN to hybrids and G₀W₀, it took 0.45 eV off the gap in the median, and up to 1.7. Here k is in the reciprocal axes of the conventional cell."]}, "run_times": {"this_calculation": ["PBE single point (10 atoms, 48 k-points, spin-polarised): 9 s on 4 vCPUs (Intel Xeon).", "PBE relaxation, 2 runs (10 atoms, 48 k-points): 9 s (2 steps) and 18 s (10 steps) on 4 vCPUs (Intel Xeon).", "PBE relaxation (10 atoms, 180 k-points, 2 steps): 6 s on 16 vCPUs (Intel Xeon).", "PBE single point with band energies, 2 runs (10 atoms, 48 k-points): 9 s (bands at 47 k-points) and 13 s (bands at 115 k-points) on 4 vCPUs.", "Together these used 5.5 vCPU-minutes."]}}